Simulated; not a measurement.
{"material": "Pm-3m SrHg(100) on P6₃/mcm Zr₅Al₃C(10-10)", "family": "joints between two conductors", "design": {"substrate": "Zr5Al3C", "film": "SrHg", "fit": 1}, "method": "One abrupt interface between two stoichiometric slabs in vacuum, at 0 K, with the film strained to the substrate. Each crystal was relaxed beforehand in r²SCAN+rVV10 in VASP. The learned potential PET-MAD ranked its faces and endings, and with D3 chose the arrangement, and but for a ferromagnet set the film's thinning and inner displacements and each slab's far face, which DFT holds as they are. r²SCAN+rVV10 in our DFT code (PAW, 480 eV, dipole correction) relaxed up to 6 Å on each side of the interface, and the same atoms of each slab alone, for up to three pairs of endings. The values are those of the pair with the highest work of separation less what its two cuts cost in the potential.", "check_against_measurements": {"summary": "The works were compared with published values for 30 pairs. The 6 pairs of solid elements, whose values rest on estimated surface energies, were 0.27 J/m² off (root mean square), but the 24 of a metal on a carbide, nitride or boride, mostly measured as liquid drops and then raised by 28% (the median by which the solid metals' calculated surface energies exceed their liquids' measured surface tensions), were 1.3 J/m² too high on average, and their differences hardly beat predicting none (1.15 against 1.26 J/m²). The work functions of 41 faces, nearly all of elements, were 0.31 eV off, and 0.11 eV too low on average. Works between other compounds, and the distance, are unchecked. About a fifth of the library was added after this comparison: most of its magnets, ordered alloys and semimetals, every crystal of over 24 atoms, and those with Pr, Nd or a noble gas.", "properties": {"work of separation": {"bar": "missed, with an error in a change of 1.18 J/m², against a bar of 0.45 and 1.44 for predicting no change", "least_change_taken_as_resolved": "1.45 J/m²"}, "contact potential": {"bar": "missed, with an error in a change of 0.41 eV, against a bar of 0.30 and 0.82 for predicting no change", "least_change_taken_as_resolved": "0.45 eV"}}}, "known_limit": "Where a line on other endings gives only their values, their warnings weren't printed. Such an ending may have a field, charge in its bands, next to no gap or rearranged atoms, as about half of those in a test of junctions did.", "warnings": ["Nothing tests whether the two crystals would react, or whether this interface could be grown. Other faces, endings or oxygen contents can give very different values."], "substrate": {"formula": "Zr5Al3C", "space_group": "P6_3/mcm", "lattice_lengths_A": [8.297, 8.297, 5.617], "face": "(10-10)", "cells_in_the_ending": 1, "outer_planes_before_relaxing": "Al₂, Zr₂ at 0.5 Å, Zr₂ at 1.3 Å, Zr₂Al₂C₂ at 2.9 Å", "bare_work_function_eV": 4.68}, "film": {"formula": "SrHg", "space_group": "Pm-3m", "lattice_lengths_A": [3.949, 3.949, 3.949], "face": "(100)", "cells_in_the_ending": 1, "outer_planes_before_relaxing": "Hg, Sr at 2.0 Å", "bare_work_function_eV": 3.88}, "fit": "6 cells of SrHg(100) on 2 of Zr₅Al₃C(10-10), with [011] along [0001], in 93.2 Å² and 108 atoms; the film is strained by +0.6% and −0.9% in the plane and +0.2% along its normal", "values": {"work_of_separation_J_per_m2": 2.23, "shortest_distance_across_A": 2.67, "contact_potential_eV": -0.8}, "standard_errors": {}, "definitions": {"work_of_separation_J_per_m2": "The energy to part the interface into two relaxed slabs, with the film still strained.", "shortest_distance_across_A": "The shortest distance between an atom of the substrate and one of the film.", "contact_potential_eV": "The film's work function less the substrate's, on the bare faces that join."}, "search": ["the learned potential PET-MAD, with D3's dispersion, relaxed 32 placings of 2 pairs of endings, and has a work of separation of 2.33 J/m² for this one", "Zr₅Al₃C ends, before relaxing and in one cell of its face, in Al₂, Zr₂ at 0.5 Å, Zr₂ at 1.3 Å, Zr₂Al₂C₂ at 2.9 Å", "SrHg ends, before relaxing and in one cell of its face, in Hg, Sr at 2.0 Å"], "other_endings": ["in the same DFT with SrHg ending in Sr, Hg at 2.0 Å, which ranks 0.70 J/m² behind: contact potential −1.67 eV and work of separation 1.52 J/m²"], "bonding": "shortest distance across 2.67 Å (Hg–Al, the film's atom first); contacts within 1.17 times their covalent radii and 0.7 Å of both atoms' shortest: Hg–Al 8.6 per nm² at 2.67–2.77 Å, Hg–Zr 17.2 per nm² at 2.84–3.35 Å", "structure": {"cell_A": [[5.617, 0.0, 0.0], [0.0, 16.594, 0.0], [0.0, 0.0, 38.4]], "symbols": "Al Al Zr Zr Zr Zr Zr Zr Al Al C C Zr Zr Zr Zr Al Al Al Al Zr Zr Zr Zr Zr Zr Al Al C C Zr Zr Zr Zr Al Al Al Al Zr Zr Zr Zr Zr Zr Al Al C C Zr Zr Zr Zr Al Al Al Al Zr Zr Zr Zr Zr Zr Al Al C C Zr Zr Zr Zr Al Al Sr Hg Sr Hg Sr Hg Sr Hg Sr Hg Sr Hg Sr Hg Sr Hg Sr Hg Sr Hg Sr Hg Sr Hg Sr Hg Sr Hg Sr Hg Sr Hg Sr Hg Sr Hg", "substrate_atoms": 72, "positions_from_the_learned_potential_A": [[4.21, 5.8, 7.2], [1.4, 2.5, 7.19], [0.01, 8.3, 7.69], [2.81, 8.3, 7.69], [1.41, 5.08, 8.51], [4.22, 3.21, 8.51], [4.22, 6.01, 10.06], [1.41, 2.28, 10.06], [4.21, 0.8, 10.05], [1.41, 7.5, 10.06], [0.0, 4.15, 10.09], [2.81, 4.15, 10.09], [4.21, 3.21, 11.69], [1.41, 5.08, 11.69], [0.0, 0.0, 12.46], [2.81, 0.0, 12.46], [1.4, 2.49, 12.94], [4.21, 5.81, 12.94], [4.21, 1.66, 14.37], [1.4, 6.63, 14.37], [0.0, 4.15, 14.85], [2.81, 4.15, 14.85], [1.41, 0.93, 15.62], [4.22, 7.37, 15.62], [4.24, 1.86, 17.25], [1.42, 6.44, 17.25], [4.26, 4.97, 17.22], [1.47, 3.33, 17.23], [0.0, 0.0, 17.23], [2.81, 16.59, 17.21], [4.23, 7.37, 18.81], [1.42, 0.93, 18.81], [0.1, 4.07, 19.57], [2.91, 4.24, 19.59], [1.36, 6.66, 20.11], [4.16, 1.64, 20.11], [4.21, 14.09, 7.2], [1.4, 10.8, 7.19], [0.01, 16.59, 7.69], [2.81, 0.0, 7.69], [1.41, 13.38, 8.51], [4.22, 11.51, 8.51], [4.22, 14.31, 10.06], [1.41, 10.57, 10.06], [4.21, 9.09, 10.05], [1.41, 15.79, 10.06], [0.0, 12.44, 10.09], [2.81, 12.44, 10.09], [4.21, 11.51, 11.69], [1.41, 13.38, 11.69], [0.0, 8.3, 12.46], [2.81, 8.3, 12.46], [1.4, 10.78, 12.94], [4.21, 14.11, 12.94], [4.21, 9.96, 14.37], [1.4, 14.93, 14.37], [0.0, 12.45, 14.85], [2.81, 12.45, 14.85], [1.4, 9.22, 15.62], [4.21, 15.67, 15.62], [4.2, 10.16, 17.25], [1.38, 14.73, 17.25], [4.15, 13.26, 17.22], [1.35, 11.63, 17.22], [5.62, 8.3, 17.21], [2.81, 8.3, 17.23], [4.2, 15.67, 18.81], [1.39, 9.23, 18.81], [5.51, 12.53, 19.57], [2.7, 12.36, 19.58], [1.45, 14.96, 20.11], [4.26, 9.94, 20.11], [5.62, 8.3, 31.21], [2.81, 8.3, 29.35], [0.0, 8.3, 27.32], [2.81, 8.3, 25.24], [0.0, 8.31, 23.36], [2.81, 8.3, 21.67], [5.62, 13.83, 31.21], [2.81, 13.84, 29.35], [0.0, 13.83, 27.32], [3.1, 13.88, 25.32], [0.54, 13.74, 23.33], [3.63, 14.1, 21.62], [2.81, 11.07, 31.21], [5.61, 11.07, 29.35], [2.81, 11.07, 27.32], [0.29, 11.02, 25.32], [3.35, 11.17, 23.33], [0.81, 10.81, 21.62], [5.62, 2.77, 31.21], [2.81, 2.77, 29.35], [0.0, 2.77, 27.32], [2.48, 2.71, 25.3], [5.07, 2.87, 23.33], [1.99, 2.5, 21.63], [2.81, 0.0, 31.21], [5.61, 0.01, 29.35], [2.81, 0.01, 27.32], [0.01, 0.02, 25.24], [2.82, 16.59, 23.36], [0.0, 0.01, 21.67], [2.81, 5.54, 31.21], [5.61, 5.54, 29.35], [2.81, 5.54, 27.32], [5.31, 5.6, 25.3], [2.26, 5.44, 23.33], [4.81, 5.8, 21.63]], "relaxed_positions_A": [[4.21, 5.8, 7.2], [1.4, 2.5, 7.19], [0.01, 8.3, 7.69], [2.81, 8.3, 7.69], [1.41, 5.08, 8.51], [4.22, 3.21, 8.51], [4.22, 6.01, 10.06], [1.41, 2.28, 10.06], [4.21, 0.8, 10.05], [1.41, 7.5, 10.06], [0.0, 4.15, 10.09], [2.81, 4.15, 10.09], [4.21, 3.21, 11.69], [1.41, 5.08, 11.69], [0.0, 0.0, 12.46], [2.81, 0.0, 12.46], [1.4, 2.49, 12.94], [4.21, 5.81, 12.94], [4.21, 1.66, 14.37], [1.4, 6.63, 14.37], [0.0, 4.15, 14.85], [2.81, 4.15, 14.85], [1.41, 0.92, 15.63], [4.22, 7.37, 15.63], [4.24, 1.86, 17.26], [1.43, 6.44, 17.26], [4.28, 4.96, 17.23], [1.48, 3.34, 17.23], [-0.0, 0.0, 17.25], [2.81, 16.59, 17.23], [4.22, 7.36, 18.81], [1.41, 0.94, 18.81], [0.14, 4.02, 19.58], [2.95, 4.28, 19.59], [1.36, 6.65, 20.14], [4.17, 1.65, 20.14], [4.21, 14.09, 7.2], [1.4, 10.8, 7.19], [0.01, 16.59, 7.69], [2.81, 0.0, 7.69], [1.41, 13.38, 8.51], [4.22, 11.51, 8.51], [4.22, 14.31, 10.06], [1.41, 10.57, 10.06], [4.21, 9.09, 10.05], [1.41, 15.79, 10.06], [0.0, 12.44, 10.09], [2.81, 12.44, 10.09], [4.21, 11.51, 11.69], [1.41, 13.38, 11.69], [0.0, 8.3, 12.46], [2.81, 8.3, 12.46], [1.4, 10.78, 12.94], [4.21, 14.11, 12.94], [4.21, 9.96, 14.37], [1.4, 14.93, 14.37], [0.0, 12.45, 14.85], [2.81, 12.45, 14.85], [1.4, 9.22, 15.63], [4.21, 15.67, 15.63], [4.19, 10.16, 17.26], [1.38, 14.73, 17.26], [4.14, 13.26, 17.23], [1.34, 11.63, 17.23], [5.62, 8.3, 17.23], [2.81, 8.3, 17.25], [4.21, 15.66, 18.81], [1.4, 9.23, 18.81], [5.48, 12.57, 19.58], [2.67, 12.32, 19.59], [1.44, 14.95, 20.14], [4.25, 9.94, 20.14], [5.61, 8.3, 31.2], [2.8, 8.3, 29.34], [-0.0, 8.3, 27.31], [2.81, 8.3, 25.29], [-0.0, 8.3, 23.4], [2.81, 8.3, 21.67], [5.61, 13.83, 31.2], [2.8, 13.83, 29.34], [-0.0, 13.83, 27.31], [3.07, 13.86, 25.32], [0.47, 13.76, 23.4], [3.57, 14.04, 21.66], [2.81, 11.06, 31.2], [5.61, 11.07, 29.34], [2.81, 11.07, 27.31], [0.27, 11.04, 25.32], [3.28, 11.14, 23.4], [0.75, 10.87, 21.67], [5.61, 2.77, 31.2], [2.8, 2.77, 29.34], [-0.0, 2.77, 27.31], [2.53, 2.74, 25.32], [5.14, 2.84, 23.4], [2.04, 2.56, 21.66], [2.81, 0.0, 31.2], [5.61, 0.0, 29.34], [2.81, 0.0, 27.31], [0.0, 0.0, 25.29], [2.81, 16.59, 23.4], [0.0, 0.0, 21.67], [2.81, 5.53, 31.2], [5.61, 5.54, 29.34], [2.81, 5.53, 27.31], [5.35, 5.57, 25.32], [2.34, 5.46, 23.4], [4.86, 5.73, 21.67]], "largest_force_eV_per_A": 0.014}, "run_times": ["structure search with the learned potential PET-MAD and D3 (108 atoms): 137 s on 16 vCPUs (AMD EPYC).", "r²SCAN+rVV10 relaxation of a slab in our DFT code, 3 runs (72 to 108 atoms): 78 to 477 s each on 16 vCPUs (AMD EPYC, Intel Xeon).", "r²SCAN+rVV10 single point of a slab in our DFT code, 3 runs (72 to 108 atoms): 28 to 170 s each on 16 vCPUs (AMD EPYC, Intel Xeon).", "r²SCAN+rVV10 relaxation of a slab in our DFT code, 2 runs (36 atoms): 102 to 583 s each on 16 vCPUs (Intel Xeon).", "r²SCAN+rVV10 single point of a slab in our DFT code, 2 runs (36 atoms): 66 to 91 s each on 16 vCPUs (AMD EPYC)."]}